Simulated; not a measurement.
{"formula": "Pb3ZrTi2O9", "space_group": "Cm", "property": "effective masses", "method": {"name": "r²SCAN without spin–orbit coupling or phonons, as the bare bands' conductivity masses, averaged over each edge's carriers at 300 K", "program": "The DFT code and BoltzTraP2 26.3.1", "known_error": "In our tests against HSE06 with spin–orbit coupling, r²SCAN's mean masses were 8% off for the electrons of 12 semiconductors and 13% off for the holes of nine, which were mostly too light."}, "notes": ["A carrier's mass is the harmonic mean over directions.", "The distance to the next band is the least at one k-point, among the states within 0.1 eV of the edge.", "Spin–orbit coupling on its heavy atoms can change the masses markedly.", "Values are capped at 50 mₑ. A heavier mass is only rough, and the interpolation's noise can make it far too light.", "Coordinates of k are in the reciprocal axes of the conventional cell.", "The remaining notes are on the crystal's structure and ground state.", "The gap in r²SCAN is typically 20 to 30% too narrow, by our tests."], "caution": "Some of these results are doubtful; see the notes after them.", "structure": {"cell": {"a": 10.277, "b": 5.603, "c": 7.035, "beta": 85.87}, "sites": [["Pb", "2a", 0, 0, 0], ["Pb", "2a", 0.3346, 0, 0.3257], ["Pb", "2a", 0.6577, 0, 0.6918], ["Zr", "2a", 0.976, 0, 0.4957], ["Ti", "2a", 0.3055, 0, 0.8242], ["Ti", "2a", 0.6511, 0, 0.1651], ["O", "2a", 0.1192, 0, 0.6615], ["O", "2a", 0.4409, 0, -0.0332], ["O", "2a", 0.7878, 0, 0.3039], ["O", "4b", 0.0345, 0.2623, 0.297], ["O", "4b", 0.1962, 0.2527, -0.0254], ["O", "4b", 0.358, 0.2449, 0.6414]], "relaxed_in": "r²SCAN", "starting_structure": "a calculated one from the Materials Project"}, "values": {"electron_mass_mₑ": 1.1, "electron_masses_by_direction_mₑ": {"along b": 0.7, "at 21° from [10−1]": 0.78, "along [101]": "over 50"}, "electron_density_of_states_mass_mₑ": 3.4, "effective_density_of_conduction_states_at_300_K_per_cm3": 1.5e+20, "conduction_bottom_at": "Γ", "distance_to_the_next_conduction_band_eV": 0.51, "hole_mass_mₑ": 0.6, "hole_masses_by_direction_mₑ": {"along b": 0.47, "at 22° from [10−1]": 0.5, "along [101]": 1.2}, "hole_density_of_states_mass_mₑ": 1.0, "effective_density_of_valence_states_at_300_K_per_cm3": 2.7e+19, "valence_top_at": "zone-boundary point k = (0.5, 0.5, 0.5)", "distance_to_the_next_valence_band_eV": 0.58}, "ground_state": {"method": "r²SCAN", "program": "dft", "energy_above_hull_meV_per_atom": 20, "magnetic_order": "none"}, "notes_on_the_results": {"notes": ["Electrons, whose edge lies at Γ: 0.70 mₑ along b, 0.78 at 21° from [10−1] and 370 along [101], with a harmonic mean of 1.11. Their density-of-states mass, with all bands and valleys, is 3.35 mₑ. At the edge's own wavevector, the next band lies 0.91 eV higher. Among the states within 0.1 eV of the edge, that vertical distance falls to about 0.51 eV.", "With spin–orbit coupling the conduction bottom is at the zone-boundary point k = (1, 0, 0.5), so the electrons' masses may differ from these."]}, "run_times": {"this_property": ["r²SCAN single point with band energies, 5 runs (15 atoms, 48 k-points): from 10 s (bands at 85 k-points) to 23 s (bands at 260 k-points) on 16 vCPUs (AMD EPYC), summing to 91 s.", "BoltzTraP2, band interpolation and Boltzmann transport (15 atoms, 3 bands, 586 irreducible k-points): 8 s on 4 vCPUs (AMD EPYC).", "Together these used 25 vCPU-minutes."]}}